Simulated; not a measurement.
{"formula": "RbNdS2", "space_group": "R-3m", "property": "electric field gradients and quadrupole couplings", "method": {"name": "r²SCAN+rVV10", "program": "our DFT code", "known_error": "In our tests on 74 crystals, 83 quadrupole couplings of various elements lay typically 10% from the measured ones, and within 25% four times in five, though small ones can be far off."}, "notes": ["The gradients are for atoms at rest. Vzz is the tensor's principal value of largest size. A coupling is the size of eQVzz/h, for the isotope's tabulated quadrupole moment Q (Stone, IAEA, INDC(NDS)-0833, 2021).", "Any hyperfine field from the 4f moments of Nd is left out.", "The remaining notes are on the crystal's structure and ground state.", "Nd is calculated as trivalent, with its 4f electrons held in the core, so their moment and levels are left out. Its PAW file is pslibrary's, regenerated with an added f projector that was set by agreement with VASP.", "The gap in r²SCAN+rVV10 is usually too narrow, but the 4f levels that are left out, above all Pr's and Tb's, can really lie inside a wide gap, and make the real one narrower still."], "structure": {"cell": {"a": 4.193, "c": 22.887}, "sites": [["Rb", "3a", 0, 0, 0], ["Nd", "3b", 0, 0, 0.5], ["S", "6c", 0, 0, 0.2334]], "relaxed_in": "r²SCAN+rVV10", "starting_structure": "a measured one from the Crystallography Open Database"}, "values": {"sites": {"Rb": {"Vzz_1e21_V_per_m2": -5.34, "asymmetry": 0.0, "Vzz_axis": "along c", "isotope": "87Rb", "quadrupole_coupling_size_MHz": 17.2, "highest_NQR_line_MHz": 8.62}, "Nd": {"Vzz_1e21_V_per_m2": null}, "S": {"Vzz_1e21_V_per_m2": 0.064, "asymmetry": 0.0, "isotope": "33S", "quadrupole_coupling_size_MHz": 0.107, "highest_NQR_line_MHz": 0.054}}}, "ground_state": {"method": "r²SCAN+rVV10", "program": "our DFT code", "energy_above_hull_meV_per_atom": 0, "magnetic_order_without_4f_moments": "none"}, "notes_on_the_results": {"notes": ["In 10²¹ V/m², Vzz comes out as +4.53 (asymmetry 0.00) at Nd. That isn't given as a value, since the 4f electrons are frozen as a round shell, which leaves out their own gradient."]}, "run_times": {"this_property": ["Our DFT code, r²SCAN+rVV10 single point with electric field gradients (4 atoms, 392 k-points): 7 s on 4 vCPUs (AMD EPYC)."]}}